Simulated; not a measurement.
{"material": "amorphous Sr₀.₆Zn₀.₄O₁ on monolayer MoSe₂", "family": "amorphous insulators on monolayer channels", "design": {"channel": "MoSe2", "host": "Sr", "guest": "Zn", "share": 0.4, "nitrogen": 0}, "what": "one periodic stack of amorphous Sr₀.₆Zn₀.₄O₁ and monolayer MoSe₂, with two interfaces", "formula": "Mo12Sr40Zn27H8O71Se24", "method": "A stack is periodic, with one perfect trigonal prismatic sheet of 12 formula units between the two faces of a film of the insulator. The film was melted and quenched alone by the learned potential PET-MAD, with every mass set to 25 u, and four hydrogens on each face, which extra anions balance (two H₂O in an oxide). Restraints kept it within 21 Å, the anions apart, and each hydrogen on an anion near its face. That potential, with D3's dispersion, laid the sheet on the film and set the stack's height. Then r²SCAN+rVV10 relaxed its atoms for up to about eight steps at Γ, and r²SCAN at one other k-point lined up the sheet and the film's middle by the potentials at their atoms. The insulator's edges are medians over 6 cells of the glass alone, which PET-MAD quenched and r²SCAN relaxed. They are from PBE0 with 1/ε∞ of exact exchange, in one snapshot of PET-MAD's zero-point and 300 K vibrations. The sheet is cut from the 2H crystal, as r²SCAN+rVV10 relaxes that. Its edges are the free sheet's in HSE06, each moved as spin–orbit coupling moves r²SCAN's. The code is our DFT code, but for the crystal, the spin–orbit shifts and the glass's ε∞, which are VASP's.", "check_against_measurements": {"summary": "This method failed its check, against 20 barriers for holes by photoemission on MoS₂ and WS₂ of one or more layers. A change of insulator was 1.31 eV off (root mean square), where 0.5 was allowed and predicting no change gives 1.28. The values were 1.0 eV off, and the worst, one each of TiO₂ and ZnO, 2.5 eV. Three changes of channel on silica were 0.95 eV off, against 0.57. Six conduction edges by internal photoemission were from 0.4 eV too low to 1.4 eV too high. These figures are from before hydrogen was tethered to the anions in the melt. The channel's gap, which the barrier for electrons subtracts, is unchecked, as are the density, the permittivity and the bonds.", "properties": {}}, "caveats": ["The barriers rest on the dipoles of the film's faces, which the potential and the assumed amount of hydrogen set, and the standard errors leave that out. The potential feels no long-range field, and nothing keeps a film unpolarised. So a stack's barriers are for the film's middle, between faces whose own can differ by 2 eV. An insulator that is grown on a sheet may meet it quite differently, and its screening of the sheet's gap isn't included.", "A stack has a gap if r²SCAN gives it over 0.3 eV at its one k-point. The others are averaged in, and the mean is unsound if they are the majority.", "By our own rule, a cell is partly crystallised if its cations' strongest Bragg peak is over half a perfect crystal's. Glassy ones have 0.15 to 0.4 of it, and some lie between.", "The hybrid's gaps of these glasses can miss those of real films by about 2 eV either way. Silica's is 9.9 eV against a measured 8.9 (Afanas'ev and Stesmans, 2000).", "The quick quench leaves defects in some films, such as molecules of water, or silicon with under four anions."], "this_stack": {"electron_barrier_ev": null, "hole_barrier_ev": null, "r2scan_gap_at_one_k_point_ev": 0.129}, "mean_of_all_stacks": {"electron_barrier_ev": null, "hole_barrier_ev": null, "percent_with_a_gap": 25.0}, "partly_crystallised": false, "strongest_bragg_peak_of_the_cations": 0.223, "closest_pair_across_without_hydrogen": {"atoms": "Se–O", "angstrom": 3.11}, "hydrogens_on_no_anion": 0, "oxygens_with_two_or_more_hydrogens": 0, "quench_ps": 14.4, "structure_from_learned_potential": {"lattice_angstrom": [[11.46, 0.0, 0.0], [-5.73, 9.924, 0.0], [0.0, 0.0, 26.825]], "sites_fractional": [["Mo", 0.1721, 0.6681, 0.0518], ["Se", 0.8379, 0.3336, 0.992], ["Se", 0.8383, 0.3343, 0.1144], ["Mo", 0.3402, 0.0018, 0.0513], ["Se", 0.0045, 0.6659, 0.99], ["Se", 0.0058, 0.6696, 0.1132], ["Mo", 0.1718, 0.1688, 0.0518], ["Se", 0.8387, 0.8341, 0.9893], ["Se", 0.838, 0.8338, 0.1117], ["Mo", 0.3404, 0.502, 0.0526], ["Se", 0.0056, 0.1688, 0.9903], ["Se", 0.0046, 0.1662, 0.114], ["Mo", 0.5055, 0.8336, 0.0517], ["Se", 0.1736, 0.5006, 0.9915], ["Se", 0.1725, 0.5019, 0.1143], ["Mo", 0.5068, 0.3353, 0.0521], ["Se", 0.1729, 0.003, 0.9901], ["Se", 0.1728, 0.0015, 0.112], ["Mo", 0.6719, 0.6673, 0.0513], ["Se", 0.3395, 0.3356, 0.9909], ["Se", 0.3392, 0.3338, 0.1132], ["Mo", 0.8389, 0.0009, 0.0514], ["Se", 0.5056, 0.667, 0.99], ["Se", 0.5068, 0.6685, 0.1138], ["Mo", 0.6712, 0.1675, 0.0527], ["Se", 0.3389, 0.8341, 0.9898], ["Se", 0.3389, 0.8343, 0.1127], ["Mo", 0.8381, 0.5013, 0.0524], ["Se", 0.5069, 0.1696, 0.9902], ["Se", 0.5046, 0.1675, 0.114], ["Mo", 0.0051, 0.8342, 0.0509], ["Se", 0.6727, 0.501, 0.9899], ["Se", 0.6722, 0.5024, 0.1138], ["Mo", 0.0052, 0.3337, 0.0528], ["Se", 0.672, 0.0017, 0.9908], ["Se", 0.6723, 0.0006, 0.1134], ["O", 0.6937, 0.8456, 0.3881], ["Zn", 0.4181, 0.8682, 0.3083], ["Sr", 0.4407, 0.9891, 0.7678], ["O", 0.552, 0.6921, 0.687], ["Sr", 0.062, 0.1012, 0.5798], ["O", 0.9992, 0.6322, 0.7921], ["Sr", 0.4009, 0.6099, 0.7782], ["Sr", 0.5758, 0.18, 0.2705], ["O", 0.4122, 0.4675, 0.4227], ["O", 0.8134, 0.2369, 0.2497], ["O", 0.5569, 0.0355, 0.3407], ["O", 0.5326, 0.1995, 0.7027], ["Sr", 0.3086, 0.0949, 0.8706], ["O", 0.626, 0.0308, 0.4622], ["Zn", 0.2037, 0.7542, 0.7069], ["O", 0.0102, 0.2717, 0.7057], ["O", 0.7477, 0.3417, 0.4757], ["Sr", 0.1992, 0.8624, 0.2203], ["Zn", 0.3793, 0.3014, 0.3959], ["Sr", 0.2531, 0.3684, 0.6616], ["O", 0.0042, 0.122, 0.2931], ["Zn", 0.9175, 0.7022, 0.4309], ["O", 0.073, 0.4269, 0.4886], ["O", 0.1841, 0.4111, 0.7952], ["Zn", 0.4331, 0.5552, 0.2778], ["Zn", 0.7225, 0.8223, 0.7877], ["O", 0.4673, 0.2763, 0.3337], ["Zn", 0.8181, 0.5118, 0.7953], ["Sr", 0.587, 0.0942, 0.6301], ["Sr", 0.9515, 0.0036, 0.3816], ["Sr", 0.6128, 0.469, 0.4554], ["O", 0.1883, 0.1839, 0.385], ["O", 0.2842, 0.0773, 0.7756], ["O", 0.0904, 0.8644, 0.4169], ["Sr", 0.2512, 0.2412, 0.2932], ["Zn", 0.7541, 0.9683, 0.5958], ["Zn", 0.9092, 0.2136, 0.3099], ["O", 0.3209, 0.4246, 0.2265], ["Zn", 0.6186, 0.4531, 0.3241], ["O", 0.8036, 0.3286, 0.6478], ["Sr", 0.5144, 0.3274, 0.7868], ["Sr", 0.8711, 0.187, 0.4886], ["O", 0.9043, 0.9551, 0.7691], ["O", 0.7184, 0.4342, 0.2681], ["O", 0.9886, 0.5772, 0.4238], ["O", 0.6936, 0.8443, 0.2185], ["O", 0.2799, 0.4599, 0.325], ["Sr", 0.9086, 0.9093, 0.6821], ["Zn", 0.5215, 0.3529, 0.6687], ["Sr", 0.1474, 0.1928, 0.7632], ["O", 0.6027, 0.6081, 0.3036], ["Sr", 0.2757, 0.0528, 0.6769], ["Sr", 0.8084, 0.371, 0.3854], ["O", 0.0086, 0.4364, 0.8867], ["Sr", 0.1761, 0.5238, 0.2613], ["Sr", 0.4482, 0.668, 0.378], ["O", 0.7971, 0.319, 0.7776], ["O", 0.9015, 0.8094, 0.3161], ["O", 0.1249, 0.5956, 0.6632], ["O", 0.4108, 0.7131, 0.2708], ["O", 0.5232, 0.1496, 0.55], ["Sr", 0.9041, 0.5935, 0.6648], ["Sr", 0.1743, 0.082, 0.4692], ["Sr", 0.7551, 0.2779, 0.8671], ["O", 0.8373, 0.8567, 0.5942], ["O", 0.9346, 0.0215, 0.4763], ["O", 0.8209, 0.1071, 0.8552], ["O", 0.0765, 0.8244, 0.6952], ["O", 0.3934, 0.681, 0.8685], ["O", 0.1092, 0.112, 0.6695], ["O", 0.3039, 0.5243, 0.5932], ["O", 0.4295, 0.7221, 0.4631], ["O", 0.4119, 0.8966, 0.6766], ["Sr", 0.0483, 0.4696, 0.7482], ["O", 0.5213, 0.089, 0.8504], ["Sr", 0.3315, 0.7395, 0.6066], ["Zn", 0.8918, 0.4579, 0.2665], ["O", 0.2757, 0.7403, 0.7695], ["Sr", 0.2203, 0.7385, 0.4501], ["O", 0.4216, 0.4012, 0.7216], ["Sr", 0.3313, 0.0301, 0.3696], ["Zn", 0.6111, 0.575, 0.7171], ["O", 0.579, 0.8647, 0.5668], ["O", 0.9927, 0.8874, 0.2108], ["Zn", 0.3822, 0.3109, 0.5582], ["O", 0.3799, 0.3392, 0.8604], ["Sr", 0.5934, 0.9205, 0.8688], ["Sr", 0.5801, 0.6445, 0.6001], ["O", 0.3761, 0.2518, 0.6231], ["Zn", 0.9407, 0.4888, 0.4891], ["O", 0.7961, 0.686, 0.4804], ["O", 0.7334, 0.0138, 0.6697], ["O", 0.7554, 0.5637, 0.3774], ["O", 0.7275, 0.4952, 0.732], ["Sr", 0.0606, 0.8638, 0.7896], ["O", 0.534, 0.4716, 0.5363], ["Zn", 0.7371, 0.7216, 0.3544], ["O", 0.982, 0.4139, 0.3209], ["Zn", 0.5382, 0.857, 0.2276], ["Zn", 0.5632, 0.8602, 0.7001], ["O", 0.6222, 0.6298, 0.7889], ["Sr", 0.7832, 0.677, 0.2406], ["Zn", 0.3406, 0.0194, 0.5479], ["Sr", 0.6911, 0.3934, 0.5678], ["O", 0.6691, 0.5173, 0.6382], ["O", 0.6004, 0.896, 0.7742], ["Zn", 0.4905, 0.8816, 0.5053], ["O", 0.2047, 0.9939, 0.2902], ["O", 0.3171, 0.8466, 0.5295], ["Sr", 0.9575, 0.7731, 0.5456], ["Sr", 0.0475, 0.4392, 0.5881], ["O", 0.1648, 0.9761, 0.5533], ["Sr", 0.0502, 0.7147, 0.3388], ["Sr", 0.7077, 0.8336, 0.48], ["O", 0.7587, 0.8172, 0.8643], ["Zn", 0.0233, 0.9668, 0.2783], ["Sr", 0.1686, 0.6616, 0.8516], ["Sr", 0.1515, 0.3268, 0.876], ["Zn", 0.711, 0.6359, 0.8541], ["O", 0.8625, 0.1756, 0.3837], ["Sr", 0.1303, 0.3647, 0.392], ["O", 0.2209, 0.2612, 0.5249], ["Zn", 0.8836, 0.2062, 0.6546], ["O", 0.7021, 0.4695, 0.8539], ["O", 0.43, 0.1875, 0.4421], ["O", 0.8832, 0.168, 0.5827], ["O", 0.4442, 0.9519, 0.2368], ["Sr", 0.3208, 0.4952, 0.5032], ["Sr", 0.8151, 0.117, 0.7637], ["Zn", 0.7236, 0.3222, 0.7128], ["Zn", 0.5681, 0.1663, 0.4767], ["O", 0.1503, 0.8532, 0.8768], ["O", 0.0977, 0.1004, 0.8542], ["O", 0.9359, 0.554, 0.5569], ["O", 0.0406, 0.6365, 0.25], ["Zn", 0.9105, 0.0029, 0.8575], ["Zn", 0.6698, 0.0155, 0.3899], ["O", 0.2868, 0.7835, 0.3601], ["H", 0.8333, 0.2064, 0.2191], ["H", 0.9809, 0.9428, 0.1869], ["H", 0.3562, 0.4336, 0.1934], ["H", 0.7714, 0.9308, 0.2255], ["H", 0.4141, 0.6411, 0.8961], ["H", 0.0853, 0.8409, 0.9019], ["H", 0.997, 0.4583, 0.9202], ["H", 0.4607, 0.4028, 0.8776]]}, "structure_after_r2scan": {"lattice_angstrom": [[11.46, 0.0, 0.0], [-5.73, 9.924, 0.0], [0.0, 0.0, 26.825]], "sites_fractional": [["Mo", 0.1763, 0.7416, 0.0479], ["Se", 0.8423, 0.4085, 0.9873], ["Se", 0.8431, 0.4079, 0.1108], ["Mo", 0.3443, 0.0761, 0.0476], ["Se", 0.0079, 0.7399, 0.9864], ["Se", 0.0099, 0.7422, 0.1097], ["Mo", 0.1768, 0.2417, 0.0478], ["Se", 0.8433, 0.909, 0.9853], ["Se", 0.8442, 0.9094, 0.1093], ["Mo", 0.3436, 0.577, 0.0481], ["Se", 0.0094, 0.2414, 0.9864], ["Se", 0.0109, 0.2418, 0.1104], ["Mo", 0.5105, 0.9088, 0.0485], ["Se", 0.177, 0.5759, 0.9864], ["Se", 0.1774, 0.5761, 0.1108], ["Mo", 0.5117, 0.4088, 0.0477], ["Se", 0.1767, 0.0754, 0.9856], ["Se", 0.1772, 0.0755, 0.1096], ["Mo", 0.6776, 0.7428, 0.0484], ["Se", 0.3447, 0.4105, 0.9863], ["Se", 0.3443, 0.409, 0.1086], ["Mo", 0.8438, 0.0753, 0.0482], ["Se", 0.5115, 0.7428, 0.9866], ["Se", 0.5101, 0.7418, 0.1105], ["Mo", 0.6759, 0.2407, 0.0487], ["Se", 0.3437, 0.9079, 0.9858], ["Se", 0.3434, 0.9093, 0.1095], ["Mo", 0.8422, 0.5748, 0.0487], ["Se", 0.5115, 0.2424, 0.9855], ["Se", 0.5097, 0.2418, 0.1103], ["Mo", 0.0102, 0.909, 0.0475], ["Se", 0.6777, 0.5766, 0.9858], ["Se", 0.6762, 0.5755, 0.1105], ["Mo", 0.0107, 0.4088, 0.0487], ["Se", 0.6769, 0.0747, 0.9863], ["Se", 0.6771, 0.0745, 0.1108], ["O", 0.6973, 0.8344, 0.3897], ["Zn", 0.421, 0.8584, 0.3093], ["Sr", 0.44, 0.969, 0.7694], ["O", 0.6224, 0.7102, 0.6898], ["Sr", 0.0573, 0.0796, 0.5808], ["O", 0.9959, 0.5974, 0.7965], ["Sr", 0.4006, 0.5916, 0.7738], ["Sr", 0.5727, 0.1693, 0.2718], ["O", 0.4179, 0.4554, 0.4255], ["O", 0.813, 0.2305, 0.2508], ["O", 0.5533, 0.0231, 0.3423], ["O", 0.5236, 0.177, 0.7054], ["Sr", 0.3005, 0.0639, 0.87], ["O", 0.6248, 0.0149, 0.4634], ["Zn", 0.2057, 0.7251, 0.7085], ["O", 0.001, 0.2383, 0.7099], ["O", 0.7479, 0.3274, 0.4784], ["Sr", 0.1962, 0.857, 0.222], ["Zn", 0.3839, 0.2904, 0.3971], ["Sr", 0.2456, 0.3395, 0.6633], ["O", 0.0023, 0.1168, 0.2936], ["Zn", 0.9234, 0.702, 0.4347], ["O", 0.0742, 0.4113, 0.4899], ["O", 0.1963, 0.3836, 0.7922], ["Zn", 0.4345, 0.5467, 0.279], ["Zn", 0.7174, 0.7868, 0.7888], ["O", 0.4663, 0.2656, 0.3333], ["Zn", 0.8146, 0.476, 0.8005], ["Sr", 0.581, 0.0741, 0.6321], ["Sr", 0.9512, 0.9955, 0.3809], ["Sr", 0.6185, 0.4584, 0.4573], ["O", 0.1906, 0.1755, 0.3856], ["O", 0.2772, 0.0522, 0.7768], ["O", 0.0891, 0.8578, 0.4135], ["Sr", 0.2492, 0.2382, 0.2946], ["Zn", 0.7513, 0.9536, 0.5964], ["Zn", 0.9104, 0.2107, 0.3119], ["O", 0.3073, 0.4235, 0.2289], ["Zn", 0.6201, 0.4416, 0.3238], ["O", 0.795, 0.3036, 0.6508], ["Sr", 0.5037, 0.3198, 0.787], ["Sr", 0.8677, 0.1744, 0.4896], ["O", 0.8997, 0.9231, 0.7721], ["O", 0.7131, 0.423, 0.2649], ["O", 0.988, 0.5706, 0.4285], ["O", 0.6909, 0.8352, 0.2102], ["O", 0.2836, 0.4569, 0.3291], ["Sr", 0.8881, 0.877, 0.6822], ["Zn", 0.5177, 0.3308, 0.6681], ["Sr", 0.1269, 0.1518, 0.7647], ["O", 0.6051, 0.5976, 0.303], ["Sr", 0.2675, 0.0247, 0.6782], ["Sr", 0.8097, 0.3617, 0.3886], ["O", 0.0106, 0.4013, 0.8846], ["Sr", 0.1835, 0.5389, 0.2719], ["Sr", 0.4547, 0.6552, 0.3802], ["O", 0.7901, 0.285, 0.7808], ["O", 0.9014, 0.8027, 0.3135], ["O", 0.1276, 0.562, 0.6674], ["O", 0.4254, 0.712, 0.2729], ["O", 0.5206, 0.1295, 0.5509], ["Sr", 0.9051, 0.5599, 0.6658], ["Sr", 0.1727, 0.0705, 0.4697], ["Sr", 0.7444, 0.2382, 0.8692], ["O", 0.8372, 0.8447, 0.5924], ["O", 0.9361, 0.0145, 0.4743], ["O", 0.8028, 0.0656, 0.8564], ["O", 0.0744, 0.7929, 0.6952], ["O", 0.3801, 0.627, 0.8694], ["O", 0.1009, 0.083, 0.6711], ["O", 0.3143, 0.5097, 0.5969], ["O", 0.4252, 0.7069, 0.4631], ["O", 0.4133, 0.8671, 0.679], ["Sr", 0.0446, 0.4368, 0.7519], ["O", 0.5093, 0.0464, 0.8554], ["Sr", 0.3294, 0.7207, 0.6065], ["Zn", 0.8869, 0.4437, 0.265], ["O", 0.274, 0.7234, 0.7737], ["Sr", 0.2227, 0.73, 0.4477], ["O", 0.4315, 0.4017, 0.7172], ["Sr", 0.3211, 0.0174, 0.3673], ["Zn", 0.6283, 0.5583, 0.7171], ["O", 0.5754, 0.8445, 0.5679], ["O", 0.9894, 0.8808, 0.2078], ["Zn", 0.3823, 0.2903, 0.5595], ["O", 0.3942, 0.3126, 0.8719], ["Sr", 0.5815, 0.879, 0.869], ["Sr", 0.5821, 0.6256, 0.6023], ["O", 0.3695, 0.224, 0.6243], ["Zn", 0.944, 0.477, 0.4923], ["O", 0.7993, 0.6743, 0.4841], ["O", 0.731, 0.9987, 0.6702], ["O", 0.7593, 0.5539, 0.3764], ["O", 0.7317, 0.4709, 0.7363], ["Sr", 0.0564, 0.8255, 0.7865], ["O", 0.5362, 0.4521, 0.5386], ["Zn", 0.7396, 0.712, 0.3538], ["O", 0.9786, 0.411, 0.323], ["Zn", 0.5407, 0.852, 0.2268], ["Zn", 0.5682, 0.8411, 0.7007], ["O", 0.609, 0.5935, 0.7933], ["Sr", 0.7855, 0.6657, 0.2403], ["Zn", 0.3368, 0.0014, 0.5474], ["Sr", 0.6915, 0.3714, 0.5694], ["O", 0.6714, 0.4953, 0.6402], ["O", 0.593, 0.862, 0.7762], ["Zn", 0.4885, 0.8653, 0.5063], ["O", 0.206, 0.9987, 0.2866], ["O", 0.3121, 0.8267, 0.5301], ["Sr", 0.9564, 0.7499, 0.5507], ["Sr", 0.0534, 0.4161, 0.5871], ["O", 0.1596, 0.957, 0.551], ["Sr", 0.0318, 0.6937, 0.34], ["Sr", 0.7149, 0.8258, 0.4823], ["O", 0.7588, 0.7852, 0.8675], ["Zn", 0.02, 0.9627, 0.2762], ["Sr", 0.1685, 0.6379, 0.8544], ["Sr", 0.1802, 0.3226, 0.8751], ["Zn", 0.7062, 0.6033, 0.8565], ["O", 0.8616, 0.1673, 0.3849], ["Sr", 0.1338, 0.3534, 0.3968], ["O", 0.2197, 0.2476, 0.5277], ["Zn", 0.8808, 0.1889, 0.6566], ["O", 0.6942, 0.435, 0.8579], ["O", 0.4286, 0.1711, 0.4421], ["O", 0.8845, 0.1544, 0.5839], ["O", 0.4427, 0.9428, 0.2349], ["Sr", 0.3276, 0.4828, 0.5054], ["Sr", 0.8045, 0.0829, 0.765], ["Zn", 0.7156, 0.2944, 0.7166], ["Zn", 0.5661, 0.1501, 0.4772], ["O", 0.1373, 0.8246, 0.8781], ["O", 0.0957, 0.0869, 0.8578], ["O", 0.9378, 0.5318, 0.5621], ["O", 0.0295, 0.6288, 0.2489], ["Zn", 0.9076, 0.9762, 0.8582], ["Zn", 0.6694, 0.0041, 0.391], ["O", 0.2717, 0.7656, 0.3544], ["H", 0.8406, 0.1977, 0.2227], ["H", 0.9773, 0.9372, 0.1843], ["H", 0.3388, 0.4309, 0.1952], ["H", 0.7727, 0.9188, 0.2172], ["H", 0.4307, 0.5884, 0.8835], ["H", 0.0544, 0.8091, 0.8931], ["H", 0.9918, 0.4227, 0.9172], ["H", 0.4856, 0.3611, 0.8845]]}, "definitions": "The barrier for holes is the channel's valence edge less the insulator's, and that for electrons is the insulator's conduction edge less the channel's. By our own rule, the glass's valence edge passes over one filled level for every 20 anions, which in oxides usually puts it 0.2 to 0.7 eV under the highest, and with nitrogen can put it further. Its conduction edge passes over up to as many empty levels that are spread over fewer than ten atoms.", "notes_on_the_results": {"why_null": "Most of this design's stacks have no gap, so charge can cross their interfaces and pin the line-up. The mean barriers are left null, as are those of each stack with no gap."}, "run_times": ["r²SCAN and HSE06 on the channel in our DFT code, 2 runs (3 to 12 atoms): 10 to 58 s each on 16 vCPUs (AMD EPYC).", "melt, quench and vibrations of the glass with PET-MAD, 6 runs (114 atoms): 1,550 to 1,658 s each on 4 vCPUs (AMD EPYC).", "r²SCAN relaxation of the glass in our DFT code, 6 runs (114 atoms): 339 to 932 s each on 16 vCPUs (AMD EPYC).", "levels of the glass in our DFT code, once with HSE06 and twice with dielectric-dependent PBE0, 6 runs (114 atoms): 404 to 827 s each on 16 vCPUs (AMD EPYC, Intel Xeon).", "melt and quench of the film with PET-MAD, 16 runs (146 atoms): 1,194 to 2,770 s each on 4 vCPUs (AMD EPYC, Intel Xeon).", "relaxation of the sheet on the film with PET-MAD and D3, 16 runs (182 atoms): 185 to 622 s each on 4 vCPUs (AMD EPYC, Intel Xeon).", "r²SCAN+rVV10 relaxation of the stack in our DFT code, 16 runs (182 atoms): 108 to 421 s each on 16 vCPUs (AMD EPYC, Intel Xeon)."]}